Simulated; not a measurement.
{"formula": "LaTaON2", "space_group": "Fmmm", "property": "electric field gradients and quadrupole couplings", "method": {"name": "r²SCAN", "program": "dft", "known_error": "In our tests on 74 crystals, 83 quadrupole couplings of various elements lay typically 10% from the measured ones, and within 25% four times in five, though small ones can be far off."}, "notes": ["The gradients are for atoms at rest. Vzz is the tensor's principal value of largest size. A coupling is the size of eQVzz/h, for the isotope's tabulated quadrupole moment Q (Stone, IAEA, INDC(NDS)-0833, 2021). A site's number counts its element's sites in the structure's order.", "Spin–orbit coupling is left out, which can move the gradients at and beside Ta. In our tests it moved some heavy elements' by next to nothing, and Bi's in Bi₂Se₃ by over half."], "values": {"sites": {"La": {"Vzz_1e21_V_per_m2": -12.0, "asymmetry": 0.71, "isotope": "139La", "quadrupole_coupling_size_MHz": 59.9, "highest_NQR_line_MHz": 12.2}, "Ta": {"Vzz_1e21_V_per_m2": 29.5, "asymmetry": 0.08, "isotope": "181Ta", "quadrupole_coupling_size_MHz": 2263, "highest_NQR_line_MHz": 485}, "O": {"Vzz_1e21_V_per_m2": 1.69, "asymmetry": 0.79, "isotope": "17O", "quadrupole_coupling_size_MHz": 1.04, "highest_NQR_line_MHz": 0.286}, "N1": {"Vzz_1e21_V_per_m2": -3.05, "asymmetry": 0.49, "Vzz_axis": "along c (towards a neighbouring Ta)", "isotope": "14N", "quadrupole_coupling_size_MHz": 1.51, "highest_NQR_line_MHz": 1.32}, "N2": {"Vzz_1e21_V_per_m2": -1.93, "asymmetry": 0.37, "Vzz_axis": "along b", "isotope": "14N", "quadrupole_coupling_size_MHz": 0.953, "highest_NQR_line_MHz": 0.804}}}, "structure": {"cell": {"a": 7.91, "b": 8.031, "c": 8.268}, "sites": [["La", "8i", 0, 0, 0.2459], ["Ta", "8e", 0.25, 0.25, 0], ["O", "8h", 0, 0.3103, 0], ["N", "8f", 0.25, 0.25, 0.25], ["N", "8g", 0.1901, 0, 0]], "relaxed_in": "r²SCAN", "starting_structure": "a calculated one from the Materials Project"}, "ground_state": {"method": "r²SCAN", "program": "dft", "energy_above_hull_meV_per_atom": 50, "magnetic_order": "none"}, "notes_on_the_results": {"notes": ["By Löwdin's projections, N1's p orbital along the axis of Vzz holds 1.49 electrons, and the two across it 1.38 each on average; N2's p orbital along the axis of Vzz holds 1.46 electrons, and the two across it 1.38 each on average. These counts move charge from anions to cations, so they compare only between sites with like neighbours, and to about 0.03 electron. So small an imbalance says little about the gradient.", "The remaining notes are on the crystal's structure and ground state.", "The crystal's relaxation began in space group C2/m with 10 atoms in the primitive cell, and ended within 0.03 Å of the higher symmetry of space group Fmmm.", "The crystal lies 50 meV per atom above another structure of this formula, one from OQMD in space group P1.", "At its size, the gap in r²SCAN is typically 20 to 40% too narrow, by our tests, and can be under half the real one."]}, "run_times": {"this_property": ["r²SCAN single point with electric field gradients (10 atoms, 7×7×7 k-mesh): 6 s on 4 vCPUs (AMD EPYC).", "r²SCAN single point (10 atoms, 7×7×7 k-mesh): 8 s on 4 vCPUs (AMD EPYC).", "Together these used 56 vCPU-seconds."]}}